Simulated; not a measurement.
{"formula": "SnBr4·5H2O", "space_group": "C2/c", "property": "band gap", "method": {"name": "HSE06, without phonons or spin–orbit coupling, but for the values that name the coupling", "program": "dft", "known_error": ""}, "notes": ["The change that spin–orbit coupling makes to the gap is from HSE06 made self-consistent with it."], "values": {"band_gap_eV": 3.56, "gap_type": "direct", "valence_top_at": "Γ", "conduction_bottom_at": "Γ", "least_direct_gap_eV": 3.56, "band_gap_with_spin_orbit_eV": 3.49, "least_direct_gap_with_spin_orbit_eV": 3.49}, "structure": {"cell": {"a": 12.698, "b": 9.997, "c": 8.751, "beta": 105.6}, "sites": [["Sn", "4e", 0, 0.2397, 0.25], ["O", "4e", 0, 0.6924, 0.25], ["O", "8f", 0.075, 0.0724, 0.3894], ["O", "8f", 0.1354, 0.1097, 0.7038], ["H", "8f", 0.0312, 0.3665, 0.8388], ["H", "8f", 0.0917, 0.1885, 0.7172], ["H", "8f", 0.1059, 0.0781, 0.5067], ["H", "8f", 0.1103, -0.0047, 0.8362], ["H", "8f", 0.2108, 0.1406, 0.7378], ["Br", "8f", 0.1205, 0.4048, 0.447], ["Br", "8f", 0.1471, 0.2193, 0.098]], "relaxed_in": "r²SCAN+rVV10", "starting_structure": "a measured one from the Crystallography Open Database"}, "ground_state": {"method": "r²SCAN+rVV10", "program": "dft", "energy_above_hull_meV_per_atom": 0, "band_gap_eV": 2.81, "band_gap_with_spin_orbit_eV": 2.75, "magnetic_order": "none"}, "run_times": {"this_property": ["HSE06 single point with band energies (40 atoms, 18 k-points, bands at 4 k-points): 27 s on 16 vCPUs (Intel Xeon).", "HSE06 single point (40 atoms, 9 k-points): 9 s on 16 vCPUs (AMD EPYC).", "HSE06+SOC single point (40 atoms, 9 k-points): 1.9 min on 16 vCPUs (Intel Xeon).", "Together these used 41 vCPU-minutes."]}}